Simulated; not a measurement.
{"property": "migration barrier of a dopant or an impurity", "host": "SnO2", "host_structure": "rutile", "guest": "Ag", "defect": "interstitial Ag", "charge": 1, "unpaired_electrons": 0, "choice_of_charge": "A rough first look in r²SCAN tried the charges +2, +1 and 0, and set aside 0, for which it had no lowest form that held its carriers. This one was taken as the lowest of the rest over part of the gap. It needn't be the stable one at a given Fermi level.", "definition": "The highest point of the lowest path that was found on which the guest can travel without end in at least one direction, counted from the defect's lowest form (a form is a relaxed local minimum), at a fixed charge and spin. As for diffusion in equilibrium, the path needn't pass through that form, though a guest that starts there has to get out of it first. The guest may take a host atom's site while that atom stays beside it (within 3.3 Å for the lowest form, unless the path has a lower one, and about 4.7 Å on the way, or 0.3 Å more in the larger cell). It leaves out the energy to form the defect, and any trapping at others.", "method": "Plane-wave PAW DFT in our DFT code, on the host's r²SCAN lattice, with the supercell fixed and all atoms free. Forms were relaxed from many starts and joined by climbing-image elastic bands, in r²SCAN at 420 eV, in 72 sites with one mean-value k-point. The search then went on from its low forms and hops in 270 sites with one mean-value k-point. In all it took 46 relaxations and 18 bands in r²SCAN. r²SCAN's barrier is from single points on the deciding structures, at 520 eV with 2×2×2 k-points. HSE06's adds to each of those the change from r²SCAN to HSE06 in the 72-site cell, where both relaxed the forms and the bands. HSE06 had no search of its own. The barrier has no spin polarisation. Single points at 420 eV, with the searches' k-points, then tested the lowest form and the highest saddle against r²SCAN's triplet and, if that lay under 2.5 eV above, against a start with opposite spins. Warnings about magnetism can come from those. A charged cell has a uniform background, and no correction, which would nearly cancel in a barrier. There is no zero-point, thermal, spin–orbit or added dispersion term.", "known_errors": "Against measured barriers of interstitials, r²SCAN missed 13 in covalent semiconductors, mostly silicon, by 0.11 eV on average (at worst 0.75 too low); 5 of H, Li and He in TiO₂, SnO₂ and In₂O₃ by 0.42 eV on average (at worst 1.15 too low); and 10 loosely measured ones, most in nitrides, by 0.43 eV on average (at worst 1.15 too low). HSE06 did about as well. None was of a halogen or in HfO₂, ZrO₂ or Al₂O₃, and a measured barrier can include trapping or be along a harder direction. The search can miss a lower form or path. A second one, with other random starts and twice the effort, moved 3 of 97 barriers by over 0.1 eV. VASP, on the same structures, came within 0.02 eV of 18 r²SCAN barriers of closed-shell defects in hosts with a gap, on average, and 0.11 at worst.", "migration_barrier_eV": {"r2SCAN": 0.12, "HSE06": 0.12}, "r2SCAN_barrier_is_for_travel": "along [0 0 1]", "directions": {"about": "These are r²SCAN's as relaxed, and those by extent count from form A. Directions and planes are in the conventional cell, and stand for their equivalents, which together may span more dimensions than one path does. All but the lowest had a lighter search, and so are upper bounds.", "r2SCAN_barriers_by_extent_of_travel_eV": {"along [0 0 1]": 0.11, "in all three dimensions": 1.6}}, "path": {"about": "Structures and energies here are r²SCAN's as relaxed, before the final single points, and energies count from form A. A letter stands for all of a form's copies by symmetry, and a hop may be taken either way. Up to five of the lowest forms are listed, with those on the path. Other atoms than those named may lie well off their sites.", "forms": {"A": {"r2SCAN_energy_eV": 0.0, "is": "Ag between the sites. Nearest to the guest are 4 O at 2.19 Å and 4 Sn at 2.70 to 2.71 Å."}}, "hops": [{"hop": 1, "between": ["A", "A"], "largest_moves": "Ag by 1.6 Å", "r2SCAN_energies_along_it_eV": [0.0, 0.06, 0.11, 0.06, 0.0], "is_the_highest": true}], "a_sequence_of_hops_that_repeats": [1], "at_the_highest_saddle": "Nearest to the guest are 2 O at 2.10 Å, 4 O at 2.43 Å and 2 Sn at 2.63 Å."}, "r2SCAN_as_relaxed_by_sites_in_the_supercell_eV": {"72": 0.12, "270": 0.12, "72, for the larger cell's form and saddle": 0.12}, "structures": {"about": "The cells are the host's r²SCAN ones. The atoms are those within 4.5 Å of the guest, in Å from it, as r²SCAN relaxed them. The saddle needn't lie beside the lowest form.", "space_group": "P4_2/mnm (136)", "conventional_cell_ang": [[4.76, 0.0, 0.0], [0.0, 4.76, 0.0], [0.0, 0.0, 3.2]], "supercell_ang": [[14.28, 0.0, 0.0], [0.0, 14.28, 0.0], [0.0, 0.0, 16.002]], "lowest_form": ["Ag 0.00 0.00 0.00", "O -1.13 -1.68 -0.83", "O 1.13 1.68 -0.83", "O -1.68 1.13 0.83", "O 1.68 -1.13 0.83", "Sn -2.57 -0.01 -0.83", "Sn -0.01 2.57 0.83", "Sn 0.01 -2.57 0.83", "Sn 2.57 0.01 -0.83", "O -0.90 -1.45 2.34", "O 0.90 1.45 2.34", "O -1.45 0.90 -2.34", "O 1.45 -0.90 -2.34", "Sn -2.41 0.01 2.41", "Sn 2.41 -0.01 2.41", "Sn 0.01 2.41 -2.42", "Sn -0.01 -2.41 -2.42", "O -3.33 -0.93 0.82", "O -0.93 3.33 -0.82", "O 0.93 -3.33 -0.82", "O 3.33 0.93 0.82", "O 0.92 -3.36 2.45", "O -0.91 3.36 2.45", "O -3.36 -0.91 -2.45", "O 3.36 0.91 -2.45", "O -1.47 -3.92 0.81", "O 1.47 3.92 0.81", "O -3.92 1.47 -0.82", "O 3.92 -1.47 -0.82", "O -1.45 0.92 3.99", "O 1.45 -0.92 3.99", "O -0.92 -1.45 -3.99", "O 0.92 1.45 -3.99"], "highest_saddle": ["Ag 0.00 0.00 0.00", "O 1.75 -1.17 0.00", "O -1.75 1.17 0.00", "O -1.00 -1.55 1.58", "O -1.00 -1.55 -1.58", "O 1.00 1.55 -1.58", "O 1.00 1.55 1.58", "Sn 0.00 -2.63 0.00", "Sn 0.00 2.63 0.00", "Sn 2.49 0.01 -1.63", "Sn -2.49 -0.01 -1.63", "Sn 2.49 0.01 1.63", "Sn -2.49 -0.01 1.63", "O 3.33 0.93 0.00", "O -3.33 -0.93 0.00", "O 1.45 -0.90 -3.16", "O 1.45 -0.90 3.16", "O -1.45 0.91 -3.16", "O -1.45 0.90 3.16", "O 0.92 -3.36 -1.64", "O 0.92 -3.36 1.64", "O -0.92 3.36 -1.64", "O -0.92 3.36 1.64", "Sn -0.02 -2.38 -3.21", "Sn -0.02 -2.38 3.21", "Sn 0.02 2.38 -3.21", "Sn 0.02 2.38 3.21", "O -1.49 -3.94 0.00", "O 1.49 3.94 0.00", "O 3.91 -1.45 -1.62", "O 3.91 -1.45 1.62", "O -3.91 1.45 1.62", "O -3.91 1.45 -1.62"]}, "warnings_in_any_run_including_those_set_aside": {"cutoff_below_recommended": "The cutoff of 420 eV is below the recommended 500 eV.", "lost_moment": "An atom or the cell lost its initial magnetic moment."}, "run_times": ["a first look at one charge, with several r²SCAN relaxations side by side, in our DFT code (73 atoms): 260 s on 16 vCPUs (AMD EPYC).", "a stretch of the search, which is many r²SCAN relaxations and elastic bands, in our DFT code, 2 runs (73 to 271 atoms): 1,436 to 2,915 s each on 16 vCPUs (AMD EPYC).", "r²SCAN single point, in our DFT code, 2 runs (73 atoms): 17 to 19 s each on 16 vCPUs (AMD EPYC).", "r²SCAN single point, at the higher cutoff and on the finer mesh, in our DFT code, 2 runs (271 atoms): 405 to 444 s each on 16 vCPUs (AMD EPYC).", "relaxations in r²SCAN and then in HSE06, in our DFT code (73 atoms): 78 s on 16 vCPUs (AMD EPYC).", "elastic bands in r²SCAN and then in HSE06, with their ends' relaxations, in our DFT code (73 atoms): 240 s on 16 vCPUs (AMD EPYC).", "HSE06 single point, in our DFT code (73 atoms): 48 s on 16 vCPUs (AMD EPYC).", "r²SCAN single points that test a closed shell against spin-polarised states, in our DFT code (271 atoms): 880 s on 16 vCPUs (AMD EPYC).", "r²SCAN and HSE06 single points that test a closed shell against spin-polarised states, in our DFT code, 2 runs (73 atoms): 188 to 237 s each on 16 vCPUs (AMD EPYC)."]}